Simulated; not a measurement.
{"formula": "RbMoBr3Cl3", "space_group": "Cm", "property": "electric field gradients and quadrupole couplings", "method": {"name": "r²SCAN+U+rVV10 (U = 2.7 eV on Mo)", "program": "dft", "known_error": "In our tests on 74 crystals, none a known magnet or with a U, 83 quadrupole couplings lay typically 10% from the measured ones, but small ones can be far off, and in four salts with nearly degenerate d orbitals Fe's Mössbauer splittings were mostly 1.6 to 3 times too large."}, "notes": ["The gradients are for atoms at rest. Vzz is the tensor's principal value of largest size. A coupling is the size of eQVzz/h, for the isotope's tabulated quadrupole moment Q (Stone, IAEA, INDC(NDS)-0833, 2021). A site's number counts its element's sites in the structure's order.", "The gradients are those of the magnetic state, whose order, uneven filling of the orbitals or slight distortion can give a site a gradient or an asymmetry that the structure's symmetry forbids. Where it makes a site's atoms differ, the largest is given. An NQR line leaves out the hyperfine field of that order, which would split it.", "The remaining notes are on the crystal's structure and ground state.", "r²SCAN+U+rVV10 can choose the wrong magnetic order, or give one to a crystal that really has none.", "With a U, an order of the d orbitals can distort a crystal far more than it really does."], "caution": "The crystal's structure or ground state is in some doubt; see the notes after the results.", "structure": {"cell": {"a": 11.352, "b": 7.501, "c": 8.204, "beta": 133.51}, "sites": [["Rb", "2a", 0, 0, 0], ["Mo", "2a", 0.4801, 0, 0.7017], ["Br", "2a", 0.4527, 0, 0.3803], ["Br", "4b", 0.2631, 0.2397, 0.5108], ["Cl", "2a", 0.4906, 0, 0.9937], ["Cl", "4b", 0.1833, 0.2772, 0.885]], "relaxed_in": "r²SCAN+U+rVV10 (U = 2.7 eV on Mo)", "starting_structure": "a calculated one, made by putting other elements into a structure from the Materials Project or the Crystallography Open Database and relaxing it with the learned potential PET-OMat"}, "values": {"sites": {"Rb": {"Vzz_1e21_V_per_m2": -0.95, "asymmetry": 0.42, "isotope": "87Rb", "quadrupole_coupling_size_MHz": 3.06, "highest_NQR_line_MHz": 1.58}, "Mo": {"Vzz_1e21_V_per_m2": 10.3, "asymmetry": 0.01, "isotope": "95Mo", "quadrupole_coupling_size_MHz": 5.48, "highest_NQR_line_MHz": 1.64}, "Br1": {"Vzz_1e21_V_per_m2": 17.9, "asymmetry": 0.14, "isotope": "79Br", "quadrupole_coupling_size_MHz": 134, "highest_NQR_line_MHz": 67.0}, "Br2": {"Vzz_1e21_V_per_m2": 29.2, "asymmetry": 0.39, "isotope": "79Br", "quadrupole_coupling_size_MHz": 218, "highest_NQR_line_MHz": 112}, "Cl1": {"Vzz_1e21_V_per_m2": 9.91, "asymmetry": 0.2, "Vzz_axis": "towards a neighbouring Mo", "isotope": "35Cl", "quadrupole_coupling_size_MHz": 19.6, "highest_NQR_line_MHz": 9.85}, "Cl2": {"Vzz_1e21_V_per_m2": 12.2, "asymmetry": 0.63, "Vzz_axis": "towards a neighbouring Mo", "isotope": "35Cl", "quadrupole_coupling_size_MHz": 24.2, "highest_NQR_line_MHz": 12.9}}}, "ground_state": {"method": "r²SCAN+U+rVV10", "program": "dft", "energy_above_hull_meV_per_atom": 127, "magnetic_order": "ferromagnetic", "kind_of_order_is_decided_in_this_method": false}, "notes_on_the_results": {"notes": ["By Löwdin's projections, Cl1's p orbital along the axis of Vzz holds 1.66 electrons, and the two across it 1.82 each on average; Cl2's p orbital along the axis of Vzz holds 1.66 electrons, and the two across it 1.87 each on average. These counts move charge from anions to cations, so they compare only between sites with like neighbours, and to about 0.03 electron. In our tests such counts followed large changes of a gradient, but not always those of about 10%.", "The remaining notes are on the crystal's structure and ground state.", "The crystal's relaxation moved far from the starting structure.", "The crystal's relaxation began in space group R3m with 8 atoms in the primitive cell, and didn't keep that symmetry.", "The magnetic order is undecided, since the lowest states are too close to rank with confidence.", "The gap depends on the order: in r²SCAN+U+rVV10 and on the same k-points, another state, with opposed spins and no net moment, has a gap that is 0.14 eV wider.", "The electrons with a U may settle in several states, and this is the lowest that a search found in this cell.", "The gap in r²SCAN+U+rVV10 may be too narrow, but a U on Mo or W can also open a gap in a crystal that is really a metal."]}, "run_times": {"this_property": ["r²SCAN+U+rVV10 single point with electric field gradients (8 atoms, 192 k-points, spin-polarised): 35 s on 16 vCPUs (Intel Xeon).", "r²SCAN+U+rVV10 single point (8 atoms, 192 k-points, spin-polarised): 77 s on 16 vCPUs (Intel Xeon).", "Together these used 30 vCPU-minutes."]}}